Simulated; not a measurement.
{"formula": "BiAsO4", "space_group": "I4_1/amd", "property": "band gap", "method": {"name": "HSE06, without phonons or spin–orbit coupling, but for the values that name the coupling", "program": "dft", "known_error": "In our tests on 56 compounds of Tl, Pb or Bi, HSE06 without spin–orbit coupling missed the measured gap by 0.5 eV on average, and was usually too wide."}, "notes": ["HSE06's band edges were sought on its k-mesh, at points where the ground state's bands lie at or near their edges, and where its own levels pointed to a narrower gap. So a place that symmetry doesn't fix is usually taken from those bands, and is only rough.", "The change that spin–orbit coupling makes to the gap is from HSE06 made self-consistent with it.", "In our tests on 16 gaps under 4 eV, HSE06 with the coupling was 0.2 eV narrower than measured on average, and it can be 1 eV narrower in an ionic crystal.", "Coordinates of k are in the reciprocal axes of the conventional cell."], "structure": {"origin_choice": 2, "cell": {"a": 7.276, "c": 6.454}, "sites": [["Bi", "4a", 0, 0.75, 0.125], ["As", "4b", 0, 0.25, 0.375], ["O", "16h", 0, 0.0721, 0.2056]], "relaxed_in": "r²SCAN", "starting_structure": "a calculated one from the Alexandria database"}, "values": {"band_gap_eV": 4.86, "gap_type": "indirect", "valence_top_at": "near k = (0.43, 0.43, 0)", "conduction_bottom_at": "near k = (0.44, 0.44, 0.48)", "least_direct_gap_eV": 4.93, "least_direct_gap_at": "near k = (0.52, 0.46, 0.48)", "band_gap_with_spin_orbit_eV": 4.02, "least_direct_gap_with_spin_orbit_eV": 4.07}, "ground_state": {"method": "r²SCAN", "program": "dft", "energy_above_hull_meV_per_atom": 17, "band_gap_eV": 4.05, "band_gap_with_spin_orbit_eV": 3.27, "magnetic_order": "none"}, "notes_on_the_results": {"notes": ["The remaining notes are on the crystal's structure and ground state.", "The crystal lies 17 meV per atom above another structure of this formula, a measured one (COD 9011234) in space group P2_1/c."]}, "run_times": {"this_property": ["HSE06 single point with band energies, 2 runs (12 atoms, 3×3×3 k-mesh): 12 s (bands at 5 k-points) and 15 s (bands at 7 k-points) on 16 vCPUs (AMD EPYC).", "HSE06+SOC single point with band energies (12 atoms, 3×3×3 k-mesh, bands at 5 k-points): 78 s on 16 vCPUs (AMD EPYC).", "Together these used 28 vCPU-minutes."]}}